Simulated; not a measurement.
{"formula": "KAgPo", "space_group": "P4/nmm", "property": "a calculation that gave no result", "of": {"calculation": "an absorption spectrum with spin–orbit coupling", "settings": {"gap": "HSE06", "wavelength": 589, "thickness": 500}}, "method": {"name": "an absorption spectrum with spin–orbit coupling, for the crystal as relaxed in r²SCAN+rVV10", "program": "dft"}, "notes": ["The remaining notes are on the crystal's structure and ground state.", "Nearly all the compounds of Po from which the hull is built are copies of like elements' compounds, so a missing competing phase is likelier than usual.", "The ground state's two gaps alone don't show whether spin–orbit coupling has inverted the bands.", "Without spin–orbit coupling, the gap in r²SCAN+rVV10 of a compound of Pb, Bi or Po can be far wider than the real one, as it is in PbTe and Bi₂Te₃.", "With spin–orbit coupling a gap in r²SCAN+rVV10 is usually too narrow, unless the bands are inverted, so it needn't be nearer the real one than the gap without."], "structure": {"origin_choice": 2, "cell": {"a": 4.891, "c": 7.971}, "sites": [["K", "2c", 0.25, 0.25, 0.3231], ["Ag", "2a", 0.75, 0.25, 0], ["Po", "2c", 0.25, 0.25, 0.7819]], "relaxed_in": "r²SCAN+rVV10", "starting_structure": "a guess, made by putting other elements into another crystal's structure, with its cell estimated from like compounds, by learned potentials and a fit to DFT's volumes"}, "ground_state": {"method": "r²SCAN+rVV10", "program": "dft", "energy_above_hull_meV_per_atom": 7, "magnetic_order": "none"}, "notes_on_the_results": {"notes": ["With spin–orbit coupling r²SCAN's bands have no gap, against 0.56 eV without it, and a metal's spectrum with the coupling hasn't been set up here."]}, "run_times": {"this_calculation": ["r²SCAN single point, 2 runs (6 atoms): 5 s (75 k-points) and 13 s (192 k-points) on 4 vCPUs (Intel Xeon).", "r²SCAN single point with band energies, 2 runs (6 atoms, 128 k-points): 8 s (bands at 3 k-points) and 23 s (bands at 72 k-points) on 4 vCPUs (Intel Xeon).", "r²SCAN+SOC single point with band energies (6 atoms, 72 k-points, with a search for the band edges over many further k-points): 77 s on 16 vCPUs (AMD EPYC).", "Together these used 24 vCPU-minutes."]}}